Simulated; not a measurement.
{"formula": "C7H3NO4Zn", "space_group": "Pna2_1", "property": "spin–orbit splittings at the band edges", "method": {"name": "r²SCAN with spin–orbit coupling", "program": "dft", "known_error": "In our tests on 11 semiconductors with no atom heavier than tellurium, r²SCAN's split-off energies were typically 5% under the measured ones (in Carrier and Wei, arXiv:cond-mat/0403409), while its gaps are usually too narrow, and its spin splittings have had only one test against measurement (Sakano et al., arXiv:1205.3005)."}, "notes": ["The bands, and so the gap, were made self-consistent with spin–orbit coupling, with no atom moved.", "Coordinates of k are in the reciprocal axes of the conventional cell.", "The remaining notes are on the crystal's structure and ground state.", "The gap in r²SCAN+rVV10 is typically 20 to 30% too narrow, by our tests."], "structure": {"cell": {"a": 8.12, "b": 6.604, "c": 12.864}, "sites": [["Zn", "4a", 0.1622, 0.0614, 0], ["C", "4a", 0.0305, 0.3077, 0.4632], ["C", "4a", 0.0748, 0.3855, 0.2783], ["C", "4a", 0.0879, 0.2416, 0.357], ["C", "4a", 0.1083, 0.3309, 0.1768], ["C", "4a", 0.1478, 0.049, 0.3311], ["C", "4a", 0.1816, 0.8904, 0.4114], ["C", "4a", 0.1809, 0.008, 0.2272], ["O", "4a", 0.0971, 0.8853, 0.4925], ["O", "4a", 0.1007, 0.7692, 0.9978], ["O", "4a", 0.1029, 0.45, 0.5074], ["O", "4a", 0.2001, 0.2694, 0.8917], ["N", "4a", 0.1567, 0.1431, 0.1514], ["H", "4a", 0.0336, 0.5377, 0.2962], ["H", "4a", 0.0922, 0.437, 0.1134], ["H", "4a", 0.2264, 0.8604, 0.2038]], "relaxed_in": "r²SCAN+rVV10", "starting_structure": "a measured one from the Crystallography Open Database"}, "values": {"r²SCAN_gap_without_the_coupling_eV": 3.36, "r²SCAN_gap_with_the_coupling_eV": 3.36, "valence_top_at": "near k = (0, 0.42, 0)", "conduction_bottom_at": "Γ", "valence_spin_splitting_meV": 1, "conduction_spin_splitting_meV": 0, "conduction_spin_splitting_coefficient_α_eV_Å": "under 0.05"}, "ground_state": {"method": "r²SCAN+rVV10", "program": "dft", "energy_above_hull_meV_per_atom": 210, "magnetic_order": "none"}, "notes_on_the_results": {"notes": ["Without the coupling, neither edge is a threefold level that lies clear of the other bands, so no split-off energy is given.", "Spins at the valence edge: the band's two branches lie within 1 meV of each other. The edge lies 0.079 Å⁻¹ from the zone-boundary point k = (0, 0.5, 0), where time reversal makes them meet, and 3.1 meV higher than the band there. That is more than the splitting, so the edge has been moved by something else, and no linear coefficient describes it.", "Spins at the conduction edge: the band's two branches lie within 1 meV of each other. Near Γ they have no splitting that is linear in k, or one with a coefficient under 0.05 eV Å."]}, "run_times": {"this_property": ["r²SCAN single point, 2 runs (64 atoms): 12 s (18 k-points) and 26 s (72 k-points) on 16 vCPUs (AMD EPYC).", "r²SCAN single point with band energies, 2 runs (64 atoms, 18 k-points): 21 s (bands at 16 k-points) and 28 s (bands at 37 k-points) on 16 vCPUs (AMD EPYC).", "r²SCAN+SOC single point with band energies (64 atoms, 18 k-points, with a search for the band edges over many further k-points): 3.2 min on 16 vCPUs (AMD EPYC).", "Together these used 75 vCPU-minutes."]}}